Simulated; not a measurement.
{"formula": "Y2NiCu3Ge4", "space_group": "P-4m2", "property": "orbital make-up of the electronic states", "method": {"name": "r²SCAN, with Löwdin's projections of the states", "program": "our DFT code", "known_error": "In our tests on 61 crystals, our DFT code and VASP agreed within 0.05 eV on a centre and 1 point on a share nine times in ten, but another choice of orbitals often changes a share by 10 to 60% of itself, and typically moves a centre by 0.1 eV, or by 0.3 for an early metal's d and 0.7 for a metal's p."}, "notes": ["Our DFT code projects the states on free atoms' orbitals, made orthogonal by Löwdin's method, and our own script averages over energy, so counts and shares are approximate.", "A shell's centre is the mean energy of the middle 80% of its filled states, over all its element's atoms, and its marks are the means around their 10% and 90% points. Its count includes its share of the bonds, so a formally empty shell has one too.", "Energies are from the Fermi level, and states are counted down to −12 eV, or −17 for Y 4d, Ge 4s and Ge 4p. A shell may have gaps between its marks, so its centre is a mean and needn't be a level. Weight in a distant band can pull a mark far out, and the centre too.", "Densities of states are of both spins, and are converged to about 5%, except beside narrow peaks and in dips. Those at the Fermi level are averaged over about 0.1 eV, so beside a steep edge they take in its tail.", "The rest of the states lies in shells that aren't named, such as most elements' outer s, or in no orbital, as between the atoms. Most metals' empty p shells aren't projected on, so their neighbours' counts and shares take in part of that weight.", "The d shell of Y is wide enough to take in part of the neighbours' states, so its weight in the filled states and at the Fermi level can be too high."], "structure": {"cell": {"a": 4.085, "c": 9.916}, "sites": [["Y", "2g", 0, 0.5, 0.2423], ["Ni", "1a", 0, 0, 0], ["Cu", "1b", 0.5, 0.5, 0], ["Cu", "2g", 0, 0.5, 0.6356], ["Ge", "1c", 0.5, 0.5, 0.5], ["Ge", "1d", 0, 0, 0.5], ["Ge", "2g", 0, 0.5, 0.8736]], "relaxed_in": "r²SCAN", "starting_structure": "a calculated one from the Alexandria database"}, "values": {"filled_shells": {"Y 4d": {"electrons_per_atom": 2.2, "centre_eV": -2.76, "lower_mark_eV": -8.2, "upper_mark_eV": -0.4}, "Ni 3d": {"electrons_per_atom": 8.9, "centre_eV": -1.86, "lower_mark_eV": -3.2, "upper_mark_eV": -0.7}, "Cu 3d": {"electrons_per_atom": 9.7, "centre_eV": -3.83, "lower_mark_eV": -4.8, "upper_mark_eV": -2.5}, "Ge 4s": {"electrons_per_atom": 1.5, "centre_eV": -9.05, "lower_mark_eV": -11.4, "upper_mark_eV": -3.1}, "Ge 4p": {"electrons_per_atom": 3.2, "centre_eV": -3.56, "lower_mark_eV": -6.8, "upper_mark_eV": -0.9}}, "states_at_the_fermi_level_per_eV_per_atom": 0.38, "mean_states_per_eV_per_atom_in_ranges_from_the_fermi_level": {"−1.5 to 0 eV": 0.53, "−0.3 to 0 eV": 0.42, "0 to 0.3 eV": 0.35, "0 to 1.5 eV": 0.26}, "shares_at_the_fermi_level_percent": {"Ge 4p": 33, "Y 4d": 27, "Ni 3d": 18, "Cu 3d": 9, "Ge 4s": 6, "the rest": 7}, "states_at_the_fermi_level_per_eV_per_atom_of_its_element": {"Y 4d": 0.52, "Ni 3d": 0.68, "Cu 3d": 0.12, "Ge 4s": 0.056, "Ge 4p": 0.31}}, "ground_state": {"method": "r²SCAN", "program": "our DFT code", "energy_above_hull_meV_per_atom": 56, "magnetic_order": "none"}, "notes_on_the_results": {"notes": ["Within 1.5 eV of the Fermi level the density of states, per eV and atom and averaged over about 0.1 eV, is highest (0.69) at the lower end of that range. Within 1.5 eV of the Fermi level it is lowest (0.15) at +0.95 eV."]}, "run_times": {"this_property": ["Our DFT code, r²SCAN single point with density of states (10 atoms, 324 k-points, 1,792-point k-mesh for the density of states): 39 s on 16 vCPUs (AMD EPYC)."]}}